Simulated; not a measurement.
{"formula": "MgRhSn", "space_group": "F-43m", "property": "Bader charges", "method": {"name": "r²SCAN, with Bader's analysis of the density", "program": "our DFT code", "known_error": "In our tests on over 100 crystals, our DFT code's and VASP's mean charges of an element differed by 0.01 e in the median, and by about 0.3 e at most, in perchlorates, where our DFT code's match a calculation with all the electrons."}, "notes": ["A Bader charge is not an oxidation state: in a salt it's usually smaller, and in an alloy it also counts how the atoms share the space.", "Our own script averages the atoms' charges, and gives any maximum of the density on a bond between two like atoms of a non-metal or metalloid to those atoms.", "Electrons between the atoms, as in an electride, count as an atom's unless the density has a maximum there.", "The values leave out spin–orbit coupling."], "caution": "The crystal's structure or ground state is in some doubt; see the notes after the results.", "structure": {"cell": {"a": 6.218}, "sites": [["Mg", "4a", 0, 0, 0], ["Rh", "4c", 0.25, 0.25, 0.25], ["Sn", "4b", 0.5, 0.5, 0.5]], "relaxed_in": "r²SCAN", "starting_structure": "a calculated one from the Alexandria database"}, "values": {"mean_charges_e": {"Mg": 1.56, "Rh": -1.66, "Sn": 0.09}, "mean_basin_volumes_Å3": {"Mg": 6.3, "Rh": 28.0, "Sn": 25.8}}, "ground_state": {"method": "r²SCAN", "program": "our DFT code", "energy_above_hull_meV_per_atom": 46, "magnetic_order": "none"}, "notes_on_the_results": {"notes": ["The remaining notes are on the crystal's structure and ground state.", "Another structure of this formula, one from Alexandria in space group P4/nmm, lies 35 meV per atom below the crystal."]}, "run_times": {"this_property": ["Our DFT code, r²SCAN single point with Bader charges (3 atoms, 15×15×15 k-mesh): 5 s on 4 vCPUs (AMD EPYC)."]}}